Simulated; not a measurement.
{"formula": "Sr4Zn6F19", "space_group": "I23", "property": "lattice thermal conductivity", "of": {"temperature_K": 600}, "method": {"name": "the phonons' Boltzmann equation with three-phonon, four-phonon and isotope scattering but none by electrons, and wave-like tunnelling between branches, on forces from r²SCAN", "program": "The DFT code, phono3py 4.13 and FourPhonon 1.3, with our own scripts for the force constants", "known_error": "In our tests near 300 K, some in PBEsol, crystals that were too anharmonic for this method or had imaginary modes came out at 0.3 to 4 times the measured value."}, "notes": ["The crystal is taken as perfectly ordered, and any mixing of its elements on one kind of site, as in a solid solution, would usually lower the conductivity, and greatly if their masses differ widely.", "In r²SCAN the crystal has no gap, or one of under 0.1 eV. Heat that electrons carry, which is most of a good metal's, is left out, and so is their scattering of phonons. In our test, InAs, InSb and black phosphorus, whose calculated gaps are under 0.1 eV, came within 13% of their measured conductivities. Cu, TiC and θ-TaN came within 15% of the lattice's part in published calculations that have that scattering, but W was 4 times as high. Al was about 2 to 3.5 times as high as published even without it. TiN, HfN, TaC and NbC, which were checked for their high values, were 4 to 9 times as high as published lattice parts.", "An element's sites are numbered in the order in which the structure lists them.", "The supercells' electrons are smeared by 0.2 eV, which weakens any anomaly that comes from the Fermi surface.", "Wavevectors q are in the reciprocal axes of the conventional cell."], "caution": "Some of these results are doubtful; see the notes after them.", "values": {"conductivity_W_per_m_K": null}, "structure": {"cell": {"a": 9.11}, "sites": [["Sr", "8c", 0.1629, 0.1629, 0.1629], ["Zn", "12e", 0.166, 0.5, 0], ["F", "2a", 0, 0, 0], ["F", "12d", 0.341, 0, 0], ["F", "24f", 0.0535, 0.2866, 0.6856]], "relaxed_in": "r²SCAN", "starting_structure": "a calculated one from the Alexandria database"}, "ground_state": {"method": "r²SCAN", "program": "dft", "energy_above_hull_meV_per_atom": 84, "magnetic_order": "none"}, "notes_on_the_results": {"notes": ["The conductivity isn't settled, since in displacements as large as thermal motion's at 600 K the cubic forces are 40.4% of the harmonic ones, and we trust force constants of the lattice at rest only up to 30%. The fitted force constants give no imaginary phonon.", "Its phonons' widths are on average 17.3% of their frequencies, counting none as over 100%, where we trust this perturbation theory only up to 8%. The mesh of phonons is too coarse for it. The solution itself came to 0.91 W/(m K), as a mean over directions. That and the figures below may be far off, and count as no values. In our tests, crystals that were too anharmonic mostly came out at 0.4 to 0.9 times their measured conductivities, but CuI at 4 times. The force constants were fitted to the forces in 50 randomly displaced supercells, without the long-range forces of Born charges, which need a gap.", "The heat capacity is 3.09 MJ/(m³ K). In displacements as large as classical thermal motion's, the cubic forces are 40% of the harmonic ones. The strongest bonds set that figure, which says little of a loosely held atom. Over all the modes, most of which carry little heat, the phonons' widths are on average 17.3% of their frequencies. Four-phonon collisions make 11% of the scattering of those that carry the heat.", "Half of the heat is carried by phonons below 47 cm⁻¹, and nine tenths below 130, in a spectrum that reaches 408. Half is carried by free paths of over 3.2 nm, in modes that hold 0.62% of the heat capacity. Half is carried by phonons that are faster than 2.3 km/s, and half by those that live longer than 1.4 ps. These medians follow whichever modes still carry the heat, so more scattering can raise them.", "By frequency, 62% of the heat is carried below 50 cm⁻¹, and from there, in steps of 25 cm⁻¹, the shares are 19, 5, 4, 2, 1, 1, 1 and 1%, with 5% above 250. By branch, counted from the lowest at each wavevector, the first 6 carry 16, 35, 29, 1, 1 and 1%, and the other 81 together 17%.", "These are the 8 modes with the largest shares of the heat on this mesh of 125 wavevectors, each with its number of equivalent wavevectors, its frequency, speed and lifetime, and their joint share: branch 3 at q = (1/5, 1/5, 0), ×12, 47 cm⁻¹, 4.3 km/s, 1.9 ps, 23.3%; branch 2 at q = (1/5, 1/5, 0), ×12, 27 cm⁻¹, 2.6 km/s, 4.0 ps, 17.1%; branch 2 at q = (2/5, 1/5, 1/5), ×24, 44 cm⁻¹, 2.3 km/s, 1.4 ps, 7.1%; branch 1 at q = (2/5, 1/5, 1/5), ×24, 43 cm⁻¹, 2.3 km/s, 1.4 ps, 6.8%; branch 3 at q = (2/5, 0, 0), ×6, 66 cm⁻¹, 3.5 km/s, 0.94 ps, 3.2%; branch 2 at q = (2/5, 0, 0), ×6, 34 cm⁻¹, 2.2 km/s, 2.0 ps, 2.7%; branch 1 at q = (2/5, 0, 0), ×6, 33 cm⁻¹, 2.2 km/s, 2.0 ps, 2.6%; branch 2 at q = (2/5, 2/5, 0), ×12, 52 cm⁻¹, 2.1 km/s, 1.1 ps, 2.1%. The modes nearest Γ also stand for the longer waves that the mesh misses, so their shares, and those of the lowest frequencies, depend on the mesh.", "It would be 4% higher without four-phonon scattering, 4% higher with one isotope of each element, and the same by relaxation times. Tunnelling between modes gives 68% of it, or 0.62 W/(m K), which is left out of the shares of the heat above. Our own correction for the longest sound waves, which phono3py's mesh samples poorly, gives 7% of the conductivity. In grains of 100 nm, whose walls scatter every phonon, it is 0.89 W/(m K), or 98% as much. That includes 0.62 W/(m K) of tunnelling, which was calculated again with the walls' scattering added to the modes' widths. Of the heat in those grains, tunnelling aside, half is carried below 47 cm⁻¹ and nine tenths below 135, and the lowest three branches carry 78%. Tunnelling isn't calculated again for the mean values without four-phonon scattering and with one isotope of each element, but is held at 0.62 W/(m K).", "By the fitted force constants, the lowest optical mode at Γ is 81 cm⁻¹, with 50% of its kinetic energy on Zn, 28% on F (14% on F3 and 12% on F2) and 22% on Sr; and the lowest mode of the waves that double the cell, at N, is 55 cm⁻¹, moving the atoms mostly across the wavevector, with 54% of its kinetic energy on Zn, 31% on F (20% on F3 and 10% on F2) and 15% on Sr. A mode can be low because its atoms are heavy, so these shares needn't show which atom is held most loosely.", "At 600 K its phonons are strongly damped. Heat then also shifts their frequencies, which is left out, and can change the value by a third or more.", "A separate calculation of its harmonic spectrum, by frozen waves, found no imaginary mode at its own wavevectors.", "The remaining notes are on the crystal's structure and ground state.", "The ground state's Fermi level lies about 1.0 eV above a gap of about 5.1 eV, with 1 electron between them for every 29 atoms.", "In our runs, under 1% of the halogen-rich crystals that began from a measured structure were metals without moments. So the real crystal may distort, split its valences or take moments, and have a gap, though HSE06 seldom opened one in such a metal's own structure."]}, "run_times": {"this_property": ["Drawing of randomly displaced supercells: 2 s on 4 vCPUs (AMD EPYC).", "r²SCAN single point, 54 runs: from 38 s (87 atoms, 18 k-points) to 4.7 min (145 atoms, 36 k-points) on 16 vCPUs (Intel Xeon), summing to 94 min.", "phono3py and FourPhonon, phonon Boltzmann transport with three-phonon scattering and randomly sampled four-phonon processes, after a fit of force constants to given forces (29 atoms, 125 three-phonon q-points): 2.4 min on 16 vCPUs (Intel Xeon).", "Together these used 26 vCPU-hours."]}}